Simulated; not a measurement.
{"formula": "NiAl12", "space_group": "Im-3", "property": "optical response and colour of a metal", "method": {"name": "r²SCAN", "program": "dft", "known_error": "In our tests on 21 metals, its reflectance near 633 nm missed the measured one by 4 percentage points in the median, but by 19 to 28 in copper, TiN and AuAl₂, and in an earlier test by 38 in VN."}, "notes": ["The spectrum is that of independent particles, without local fields or spin–orbit coupling. The free electrons' damping isn't calculated, but taken as 0.1 eV. The transitions between bands are smeared by 0.1 eV, and their lifetimes, which would smooth peaks and dips, are left out.", "A reflectance is a flat surface's at normal incidence, and the colour is that of its mirror reflection in daylight. They and ε are means over polarisations. The film is free-standing and has that mean ε, and the sunlight is AM1.5G. The sphere is far smaller than the wavelength, and a value for a range is a mean over photon energy.", "The lowest plasmon is taken as the first energy at which ε₁ rises through zero with an ε₂ under 2, or under 5 if that zero is sharp. The strongest peak of energy loss can lie far higher. Over 8 eV ε₁ often grazes zero, so the plasmon can be many eV wide, and another zero could have counted. Its energy hasn't been tested against measurement."], "values": {"unscreened_plasma_energy_of_free_electrons_eV": 7.01, "lowest_plasmon_eV": 16.16, "interband_onset_eV": null, "reflectance_percent": {"450 nm": 82, "550 nm": 84, "633 nm": 84, "650 nm": 84}, "permittivity_at_633_nm": {"ε1": -42, "ε2": 33}, "interband_ε2": {"0.5 eV": 188, "0.75 eV": 116, "1 eV": 95, "1.25 eV": 87, "1.5 eV": 66, "2 eV": 31, "3 eV": 14, "5 eV": 3.0}, "plasmonic_quality_−ε1/ε2_at_633_nm": 1.3, "colour_CIELAB": {"L*": 93, "a*": 0, "b*": 1, "C*": 1}, "sunlight_absorbed_by_an_opaque_piece_percent": 17, "daylight_through_a_10_nm_film_percent": 9, "absorption_of_a_small_sphere_in_water_um2_per_um3": {"400 to 700 nm": 5.2, "700 to 1350 nm": 1.3}, "mean_interband_ε2_from_800_to_2500_nm": 102}, "structure": {"cell": {"a": 7.445}, "sites": [["Ni", "2a", 0, 0, 0], ["Al", "24g", 0, 0.1874, 0.3066]], "relaxed_in": "r²SCAN", "starting_structure": "a guess, made by putting other elements into another crystal's structure, and relaxing or resizing it with learned potentials"}, "ground_state": {"method": "r²SCAN", "program": "dft", "energy_above_hull_meV_per_atom": 85, "magnetic_order": "none"}, "notes_on_the_results": {"notes": ["With the transitions between bands, the lowest plasmon lies at 16.16 eV, where the mean ε₁ rises through zero and ε₂, with the free electrons' part, is 0.12.", "The mean ε₂ of the transitions between bands is already over 1 at 0.3 eV, the lowest energy that is looked at, so no onset is given. A clear window, in which it stays under 1 just above the plasmon, is looked for only where the plasmon lies under 5 eV.", "The absorption of a small sphere of it in water has no strong, clear peak between 0.5 and 5 eV, but rises to 42 μm² per μm³ by 5 eV. The sphere's plasmon needs ε₁ near −3.5 and a small ε₂."]}, "run_times": {"this_property": ["r²SCAN single point with independent-particle optics (13 atoms, 256 k-points, 96 bands, k·p interpolation between the k-points): 41 s on 4 vCPUs (AMD EPYC)."]}}